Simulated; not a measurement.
{"formula": "LaMgCu4", "space_group": "F-43m", "property": "optical response and colour of a metal", "method": {"name": "r²SCAN", "program": "dft", "known_error": "In our tests on 21 metals, its reflectance near 633 nm missed the measured one by 4 percentage points in the median, but by 19 to 28 in copper, TiN and AuAl₂, and in an earlier test by 38 in VN."}, "notes": ["The spectrum is that of independent particles, without local fields or spin–orbit coupling. The free electrons' damping isn't calculated, but taken as 0.1 eV. The transitions between bands are smeared by 0.1 eV, and their lifetimes, which would smooth peaks and dips, are left out.", "A reflectance is a flat surface's at normal incidence, and the colour is that of its mirror reflection in daylight. They and ε are means over polarisations. The film is free-standing and has that mean ε, and the sunlight is AM1.5G. The sphere is far smaller than the wavelength, and a value for a range is a mean over photon energy. The dip is the lowest clear local minimum from 390 to 750 nm, and its place is only rough.", "r²SCAN puts the filled d bands of Cu too high, so any transitions from them begin too low, in a true metal by some tenths of an eV. r²SCAN misplaces the f levels of La, so the transitions from or to them are unreliable.", "The lowest plasmon is taken as the first energy at which ε₁ rises through zero with an ε₂ under 2, or under 5 if that zero is sharp. The strongest peak of energy loss can lie far higher. Over 8 eV ε₁ often grazes zero, so the plasmon can be many eV wide, and another zero could have counted. Its energy hasn't been tested against measurement."], "structure": {"cell": {"a": 7.338}, "sites": [["La", "4a", 0, 0, 0], ["Mg", "4c", 0.25, 0.25, 0.25], ["Cu", "16e", 0.6221, 0.6221, 0.6221]], "relaxed_in": "r²SCAN", "starting_structure": "a calculated one from the Alexandria database"}, "values": {"unscreened_plasma_energy_of_free_electrons_eV": 4.19, "lowest_plasmon_eV": 11.84, "interband_onset_eV": null, "reflectance_percent": {"450 nm": 52, "550 nm": 57, "633 nm": 63, "650 nm": 65}, "permittivity_at_633_nm": {"ε1": -9.0, "ε2": 17}, "dip_in_reflectance": {"wavelength_nm": 490, "reflectance_percent": 47}, "interband_ε2": {"0.5 eV": 54, "0.75 eV": 57, "1 eV": 44, "1.25 eV": 34, "1.5 eV": 29, "2 eV": 16, "3 eV": 12, "5 eV": 6.8}, "plasmonic_quality_−ε1/ε2_at_633_nm": 0.54, "colour_CIELAB": {"L*": 80, "a*": 5, "b*": 5, "C*": 7}, "sunlight_absorbed_by_an_opaque_piece_percent": 38, "daylight_through_a_10_nm_film_percent": 30, "absorption_of_a_small_sphere_in_water_um2_per_um3": {"400 to 700 nm": 19, "700 to 1350 nm": 4.4}, "mean_interband_ε2_from_800_to_2500_nm": 45}, "ground_state": {"method": "r²SCAN", "program": "dft", "energy_above_hull_meV_per_atom": 23, "magnetic_order": "none"}, "notes_on_the_results": {"notes": ["The mean ε₁ first rises through zero at 0.47 eV, but with an ε₂ of 64 that is too damped to count as a plasmon. The lowest zero that is sharp, or has little loss, is the plasmon at 11.84 eV.", "Up to 8 eV, the mean ε₂ of the transitions between bands has local peaks of 64 at 0.6 eV and 9.3 at 4.2 eV. It is already over 1 at 0.3 eV, the lowest energy that is looked at, so no onset is given. A clear window, in which it stays under 1 just above the plasmon, is looked for only where the plasmon lies under 5 eV.", "The absorption of a small sphere of it in water has no strong, clear peak between 0.5 and 5 eV, but rises to 71 μm² per μm³ by 5 eV. The sphere's plasmon needs ε₁ near −3.5 and a small ε₂."]}, "run_times": {"this_property": ["r²SCAN single point with independent-particle optics (6 atoms, 9×9×9 k-mesh, 94 bands, k·p interpolation between the k-points): 36 s on 4 vCPUs (AMD EPYC)."]}}